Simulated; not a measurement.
{"formula": "InGeTaO6", "space_group": "P-31c", "property": "orbital make-up of the electronic states", "method": {"name": "r²SCAN, with Löwdin's projections of the states", "program": "our DFT code", "known_error": "In our tests on 61 crystals, our DFT code and VASP agreed within 0.05 eV on a centre and 1 point on a share nine times in ten, but another choice of orbitals often changes a share by 10 to 60% of itself, and typically moves a centre by 0.1 eV, or by 0.3 for an early metal's d and 0.7 for a metal's p."}, "notes": ["Our DFT code projects the states on free atoms' orbitals, made orthogonal by Löwdin's method, and our own script averages over energy, so counts and shares are approximate.", "A shell's centre is the mean energy of the middle 80% of its filled states, over all its element's atoms, and its marks are the means around their 10% and 90% points. Its count includes its share of the bonds, so a formally empty shell has one too.", "What a shell has below the lowest energy that is counted, as in the 2s bands of N, O and F, is left out, so its count can be short.", "Energies are from the valence-band top, and states are counted down to −12 eV, or −17 for In 5s and Ge 4s. A shell may have gaps between its marks, so its centre is a mean and needn't be a level. Weight in a distant band can pull a mark far out, and the centre too.", "The shares of the highest filled and the lowest empty state are means over any states that are degenerate with them. Those within 0.3 eV can differ, since a flatter band nearby can outweigh that state.", "The rest of the states lies in shells that aren't named, such as most elements' outer s, or in no orbital, as between the atoms. Most metals' empty p shells aren't projected on, so their neighbours' counts and shares take in part of that weight.", "These states are calculated without spin–orbit coupling, which would split In 5p and Ta 5d.", "The remaining notes are on the crystal's structure and ground state.", "In a wide-gap oxide of Ti, V, Nb, Ta, Mo or W, the gap in r²SCAN is typically 0 to 15% below the measured edge of absorption, by our tests."], "structure": {"cell": {"a": 5.074, "c": 9.168}, "sites": [["In", "2b", 0, 0, 0], ["Ge", "2c", "1/3", "2/3", 0.25], ["Ta", "2d", "2/3", "1/3", 0.25], ["O", "12i", 0.0131, 0.3636, 0.1361]], "relaxed_in": "r²SCAN", "starting_structure": "a calculated one from the Alexandria database"}, "values": {"filled_shells": {"In 5s": {"electrons_per_atom": 0.5, "centre_eV": -5.03, "lower_mark_eV": -7.0, "upper_mark_eV": -2.5}, "In 5p": {"electrons_per_atom": 0.7, "centre_eV": -3.46, "lower_mark_eV": -5.5, "upper_mark_eV": -1.5}, "Ge 4s": {"electrons_per_atom": 0.6, "centre_eV": -7.2, "lower_mark_eV": -7.7, "upper_mark_eV": -4.6}, "Ge 4p": {"electrons_per_atom": 0.9, "centre_eV": -4.35, "lower_mark_eV": -5.5, "upper_mark_eV": -2.3}, "Ta 5d": {"electrons_per_atom": 2.2, "centre_eV": -3.52, "lower_mark_eV": -5.8, "upper_mark_eV": -1.3}, "O 2p": {"electrons_per_atom": 4.9, "centre_eV": -2.25, "lower_mark_eV": -5.2, "upper_mark_eV": -0.4}}, "shares_within_0.3_eV_of_the_valence_band_top_percent": {"O 2p": 97, "Ta 5d": 1, "the rest": 1}, "shares_within_0.3_eV_of_the_conduction_band_bottom_percent": {"Ta 5d": 25, "In 5s": 19, "Ge 4s": 18, "O 2p": 10, "In 5p": 2, "the rest": 26}, "shares_of_the_highest_filled_state_percent": {"O 2p": 98, "the rest": 1}, "shares_of_the_lowest_empty_state_percent": {"In 5s": 28, "Ge 4s": 18, "Ta 5d": 11, "O 2p": 8, "the rest": 35}}, "ground_state": {"method": "r²SCAN", "program": "our DFT code", "energy_above_hull_meV_per_atom": 75, "magnetic_order": "none"}, "run_times": {"this_property": ["Our DFT code, r²SCAN single point with density of states (18 atoms, 108 k-points, 1,014-point k-mesh for the density of states): 19 s on 16 vCPUs (AMD EPYC)."]}}